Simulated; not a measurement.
{"formula": "BiCuSnS4", "space_group": "Imma", "property": "optical response and colour of a metal", "method": {"name": "r²SCAN", "program": "dft", "known_error": "In our tests on 21 metals, its reflectance near 633 nm missed the measured one by 4 percentage points in the median, but by 19 to 28 in copper, TiN and AuAl₂, and in an earlier test by 38 in VN."}, "notes": ["The spectrum is that of independent particles, without local fields or spin–orbit coupling. The free electrons' damping isn't calculated, but taken as 0.1 eV. The transitions between bands are smeared by 0.1 eV, and their lifetimes, which would smooth peaks and dips, are left out.", "A reflectance is a flat surface's at normal incidence, and the colour is that of its mirror reflection in daylight. They and ε are means over polarisations. The film is free-standing and has that mean ε, and the sunlight is AM1.5G. The sphere is far smaller than the wavelength, and a value for a range is a mean over photon energy. The dip is the lowest clear local minimum from 390 to 750 nm, and its place is only rough.", "The remaining notes are on the crystal's structure and ground state.", "r²SCAN puts Cu's and Ag's filled d levels too high, so such a compound's gap is typically 0.6 to 1.1 eV too narrow, and can close."], "caution": "Some of these results are doubtful; see the notes after them.", "values": {"unscreened_plasma_energy_of_free_electrons_eV": null, "polarisation_of_plasmon_and_onset": "none, as they are those of the mean ε", "lowest_plasmon_eV": null, "interband_onset_eV": 0.56, "reflectance_percent": {"450 nm": 38, "550 nm": 32, "633 nm": 29, "650 nm": 29}, "permittivity_at_633_nm": {"ε1": 10, "ε2": 3.1}, "dip_in_reflectance": {"wavelength_nm": 700, "reflectance_percent": 28}, "interband_ε2": {"0.5 eV": 0.35, "0.75 eV": 3.7, "1 eV": 4.7, "1.25 eV": 6.3, "1.5 eV": 6.3, "2 eV": 3.1, "3 eV": 9.6, "5 eV": 11}, "colour_CIELAB": {"L*": 63, "a*": -1, "b*": -7, "C*": 8}, "sunlight_absorbed_by_an_opaque_piece_percent": 67, "daylight_through_a_10_nm_film_percent": 55, "width_of_hyperbolic_range_eV": 0.0, "absorption_of_a_small_sphere_in_water_um2_per_um3": {"400 to 700 nm": 5.3, "700 to 1350 nm": 3.3}, "mean_interband_ε2_from_800_to_2500_nm": 4.6}, "structure": {"cell": {"a": 7.62, "b": 7.738, "c": 10.723}, "sites": [["Bi", "4c", 0.25, 0.25, 0.25], ["Cu", "4e", 0, 0.25, 0.6331], ["Sn", "4a", 0, 0, 0], ["S", "8h", 0, 0.0107, 0.7598], ["S", "8i", 0.239, 0.25, 0.9893]], "relaxed_in": "r²SCAN", "starting_structure": "a calculated one from the Alexandria database"}, "ground_state": {"method": "r²SCAN", "program": "dft", "energy_above_hull_meV_per_atom": 57, "magnetic_order": "none"}, "notes_on_the_results": {"notes": ["In this method it is a semimetal, whose few free carriers depend on how the Fermi level is smeared. Their plasma energy comes out about 0.3 eV (0.3 along a, 0.2 along b and 0.2 along c), which is too rough to count as a value, and the plasmon gets none either.", "Up to 8 eV, the mean ε₂ of the transitions between bands has local peaks of 6.0 at 1.4 eV and 15 at 3.8 eV. It first reaches 1 at 0.56 eV.", "At 633 nm, depending on the polarisation, it reflects 27% along a, 31% along b and 30% along c, a contrast of 4 points.", "Between 0.5 and 5 eV, a small sphere of it in water absorbs with its most prominent peak at 1.67 eV, where its cross-section for each volume is 5.3 μm² per μm³ and ε is 7.1 + 6.7i for the polarisation that absorbs most. By 5 eV that cross-section has risen further, to 46. The sphere's plasmon needs ε₁ near −3.5 and a small ε₂.", "From 5.10 eV to 5.75 eV, ε₁ is negative for one polarisation and positive for another, and that is the widest of several such stretches. But to count as hyperbolic it has to be larger in size than ε₂ in both, and no such range is 0.05 eV wide. Within that stretch it comes nearest at 5.48 eV, where ε is 1.0 + 8.2i along a, −1.6 + 9.8i along b and −1.1 + 8.0i along c.", "The remaining notes are on the crystal's structure and ground state.", "Spin–orbit coupling takes the ground state's density of states at the Fermi level from 0.03 to 0.09 per eV per atom."]}, "run_times": {"this_property": ["r²SCAN single point with independent-particle optics (14 atoms, 192 k-points, 89 empty bands): 60 min on 4 vCPUs (AMD EPYC)."]}}